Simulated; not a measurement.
{"formula": "Sc2CrRu3", "space_group": "P6_3/mmc", "property": "electric field gradients and quadrupole couplings", "method": {"name": "r²SCAN", "program": "dft", "known_error": "In our tests on 74 crystals, none a known magnet or with a U, 83 quadrupole couplings lay typically 10% from the measured ones, but small ones can be far off, and in four salts with nearly degenerate d orbitals Fe's Mössbauer splittings were mostly 1.6 to 3 times too large."}, "notes": ["The gradients are for atoms at rest. Vzz is the tensor's principal value of largest size. A coupling is the size of eQVzz/h, for the isotope's tabulated quadrupole moment Q (Stone, IAEA, INDC(NDS)-0833, 2021).", "The gradients are those of the magnetic state, whose order, uneven filling of the orbitals or slight distortion can give a site a gradient or an asymmetry that the structure's symmetry forbids. Where it makes a site's atoms differ, the largest is given. An NQR line leaves out the hyperfine field of that order, which would split it.", "The remaining notes are on the crystal's structure and ground state.", "r²SCAN puts the magnetic metals Cr, Fe and Co too low in energy beside many of their compounds, so one that has been made can seem unstable, most of all where that element is among its competing phases.", "r²SCAN can give a metal moments that are too large, or that the real one lacks, and can choose the wrong order."], "caution": "Some of these results are doubtful; see the notes after them.", "structure": {"cell": {"a": 5.219, "c": 8.15}, "sites": [["Sc", "4f", "1/3", "2/3", 0.0663], ["Cr", "2a", 0, 0, 0], ["Ru", "6h", 0.8281, 0.6562, 0.25]], "relaxed_in": "r²SCAN", "starting_structure": "a calculated one from the Alexandria database"}, "values": {"sites": {"Sc": {"Vzz_1e21_V_per_m2": 0.11, "asymmetry": 0.0, "Vzz_axis": "along c (towards a neighbouring Sc)", "isotope": "45Sc", "quadrupole_coupling_size_MHz": 0.581, "highest_NQR_line_MHz": 0.124}, "Cr": {"Vzz_1e21_V_per_m2": -3.17, "asymmetry": 0.0, "isotope": "53Cr", "quadrupole_coupling_size_MHz": 11.5, "highest_NQR_line_MHz": 5.75}, "Ru": {"Vzz_1e21_V_per_m2": 2.69, "asymmetry": 0.29, "isotope": "101Ru", "quadrupole_coupling_size_MHz": 29.9, "highest_NQR_line_MHz": 8.83}}}, "ground_state": {"method": "r²SCAN", "program": "dft", "energy_above_hull_meV_per_atom": 50, "magnetic_order": "antiferromagnetic"}, "notes_on_the_results": {"notes": ["At Cr and Ru, a coarser mesh of k-points may change the gradient by up to a quarter, or by 0.04 × 10²¹ V/m² where it is small."]}, "run_times": {"this_property": ["r²SCAN single point with electric field gradients, 2 runs (12 atoms, spin-polarised): 29 s (600 k-points) and 59 s (1,152 k-points) on 16 vCPUs."]}}